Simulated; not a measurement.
{"material": "HfO2 with Y on 6.25% of the cation sites and compensating vacancies on 1.56% of the O sites, as a (001) film at +2% biaxial strain", "wanted": "its permittivity, stiffness and piezoelectric constants", "series": ["Fluorite oxides with 2 Y on cation sites and 1 anion vacancy, in a cell of 32 formula units, as a (001) film at +2% strain: the host changes", "HfO2 with 2 X on cation sites and 1 anion vacancy, in a cell of 32 formula units, as a (001) film at +2% strain: the element X changes", "HfO2 with 2 Y on cation sites and 1 anion vacancy, in a cell of 32 formula units, as a (001) film: the strain changes", "HfO2 with 2n Y on cation sites and n anion vacancies, in a cell of 32 formula units, as a (001) film at +2% strain: the number n changes"], "method": "Plane-wave PAW DFT in our DFT code, at 0 K, in a neutral periodic cell of 32 formula units, Hf30Y2O63, with a smooth cutoff centred at 570 eV (510 in HSE06). Structures were searched with the learned potential PET-MAD, and relaxed on the forces of r²SCAN+rVV10. The cations are in one fixed quasi-random arrangement. Vacancies and guest anions are on the lowest sites that a search of each stress-free phase found. The search for the tetragonal phase leans against forms in which Hf and Zr lose their eighth bond, so such a form can lie lower. The film is a bulk cell with no surfaces, whose plane is held at this strain from the same composition's stress-free polar phase (positive is tensile). It can stretch and shear out of that plane. The other phases are clamped to that plane, each in the lowest of the orientations that fit it best. One that wasn't found may last in an orientation that fits less well. Values in r²SCAN, PBEsol and LDA are each relaxed again in that functional, on its own lattice. Gaps are between the last filled and the first empty level on four k-points that include Γ, after a search for lower electronic states, and HSE06's are on the r²SCAN+rVV10 structures. Optical permittivities and Born charges are by perturbation theory, on k-points that our DFT code refines. The ions' harmonic response, the stiffness and the Berry phases are by finite differences on the k-point (¼, ¼, ¼).", "definitions": "Permittivities are relative and at fixed strain, stiffnesses are at fixed field, and piezoelectric constants are the proper ones. All are those of one domain, with no part from moving walls, hopping defects or a change of phase. Axes 1, 2 and 3 are x, y and z, which lie along or near each cell's a, b and c. In the polar phase a is the long axis, and c points along the polarisation as counted from the fluorite structure. The tetragonal phase has a cell like the fluorite's, and its fourfold axis is that of its largest shift, which is usually a. d33f is along the normal of the film, with the plane across it clamped. A mean is a third of the trace. Stiffnesses are the slopes of the stress in the strained state, and C13 is that of σ3. The effective polar frequency is that at which one vibration with all the Born charges' strength would give the ions' part of the permittivity. The shifts are means along axis 3, for a field or a strain along it, and linearity is tested only there. Coordinations are Hoppe's effective ones.", "known_errors": ["Mean errors of r²SCAN+rVV10 against measurements at room temperature, with marks that were set beforehand: monoclinic and polar fluorites' static permittivity, 17% on 4 values (mark 25%); bulk yttria-stabilised zirconia's static permittivity, 21% on 4 values (mark 20%) and 44% on 1 change with doping, which misses; doped tetragonal and cubic films' static permittivity, 41% on 6 values (mark 25%), which misses; yttria-stabilised zirconia's optical permittivity, 9% on 1 value (mark 10%).", "For HfO2 and its alloys alone, the sizes were off by these amounts: static permittivity −31 to +145% (8 values).", "For ZrO2 and its alloys alone, the sizes were off by these amounts: static permittivity −11 to +27% (6 values); optical permittivity +9% (1 value).", "Laboratories differ by up to about half on these permittivities. Stiffnesses, piezoelectric constants, strained films and uncompensated vacancies weren't checked against measurements.", "Against denser k-meshes, in one or two doped cells, the semilocal permittivities, stiffnesses and e33 moved by 0.2% at most, and the shears' e by under 2%, but the one k-point splits tetragonal HfO2's two equal principal values by up to 6%.", "In 16 polar cells VASP, along our DFT code's patterns of shifts, differed on average by 2.9% in the ions' part of ε33, 3.7% in e33 and 0.6% in C33.", "In 3 doped hafnias, the standard deviation between two or three quasi-random arrangements was 0 to 2% in the monoclinic phase's mean static permittivity, 1 to 5% in the polar one's, 18 to 39% in the tetragonal one's and 7 to 43% in e33.", "In 5 doped zirconias, the standard deviation between two or three quasi-random arrangements was 0 to 1% in the monoclinic phase's mean static permittivity, 1 to 10% in the polar one's, 2 to 7% in the tetragonal one's and 3 to 32% in e33."], "doubts": ["Some of these results are doubtful; see the notes after them."], "phases": {"polar orthorhombic (Pca2₁)": {"mean_static_permittivity": {"r²SCAN+rVV10": 23.3, "r²SCAN": 24.5, "PBEsol": 24.8, "LDA": 23.1}, "static_permittivity_normal_to_the_film": {"r²SCAN+rVV10": 24.0, "r²SCAN": 25.5, "PBEsol": 25.1, "LDA": 23.1}, "static_permittivity_11_22_33": {"r²SCAN+rVV10": [20.0, 25.9, 24.0], "r²SCAN": [20.4, 27.6, 25.5], "PBEsol": [21.4, 28.0, 25.1], "LDA": [20.4, 25.9, 23.1]}, "mean_optical_permittivity": {"r²SCAN+rVV10": 4.65, "r²SCAN": 4.62, "PBEsol": 5.05, "LDA": 5.08}, "e33_C_per_m2": {"r²SCAN+rVV10": -1.96, "r²SCAN": -2.02, "PBEsol": -1.89, "LDA": -1.92}, "e31_C_per_m2": {"r²SCAN+rVV10": -2.72, "r²SCAN": -3.43, "PBEsol": -2.67, "LDA": -2.02}, "e32_C_per_m2": {"r²SCAN+rVV10": -1.73, "r²SCAN": -1.91, "PBEsol": -1.69, "LDA": -1.51}, "e15_C_per_m2": {"r²SCAN+rVV10": -0.53, "r²SCAN": -0.68, "PBEsol": -0.54, "LDA": -0.39}, "e24_C_per_m2": {"r²SCAN+rVV10": 0.4, "r²SCAN": 0.34, "PBEsol": 0.44, "LDA": 0.52}, "d33f_pm_per_V": {"r²SCAN+rVV10": -5.54, "r²SCAN": -5.79, "PBEsol": -5.58, "LDA": -5.44}, "C11_C22_C33_GPa": {"r²SCAN+rVV10": [262, 369, 356], "r²SCAN": [203, 360, 353], "PBEsol": [253, 352, 341], "LDA": [317, 376, 354]}, "C23_C13_C12_GPa": {"r²SCAN+rVV10": [109, 75, 82], "r²SCAN": [105, 54, 59], "PBEsol": [107, 76, 82], "LDA": [117, 100, 109]}, "C44_C55_C66_GPa": {"r²SCAN+rVV10": [86, 67, 104], "r²SCAN": [83, 54, 96], "PBEsol": [80, 62, 98], "LDA": [86, 76, 110]}, "gap_eV": {"r²SCAN+rVV10": 3.83, "r²SCAN": 3.93, "PBEsol": 3.44, "LDA": 3.38, "HSE06": 4.95}, "lattice_constants_A": {"r²SCAN+rVV10": [5.35, 5.135, 5.015], "r²SCAN": [5.366, 5.147, 5.034], "PBEsol": [5.346, 5.134, 5.011], "LDA": [5.298, 5.092, 4.961]}, "what_explains_them_in_r²SCAN+rVV10": {"angles_deg": [89.7, 90.0, 90.0], "volume_per_cation_site_A3": 34.44, "density_g_per_cm3": 9.855, "by_element": {"Y": {"coordination": 6.3, "bond_A": 2.273, "bader_charge_e": 2.24, "mean_born_charge_e": 3.94, "shift_against_O_pm_per_MV_per_cm": 0.99, "shift_against_O_pm_per_percent_of_strain": -2.01}, "Hf": {"coordination": 6.5, "bond_A": 2.14, "bader_charge_e": 2.73, "mean_born_charge_e": 5.16, "shift_against_O_pm_per_MV_per_cm": 0.83, "shift_against_O_pm_per_percent_of_strain": -1.29}, "O": {"coordination": 3.3, "bond_A": 2.145, "bader_charge_e": -1.37, "mean_born_charge_e": -2.58}}, "mean_stress_in_the_plane_GPa": 8.4, "anions'_mean_polar_shift_A": 0.252, "vacancies'_and_guest_anions'_sites": [{"what": "anion vacancy", "bonded_sites": ["Hf", "Hf", "Y"], "nearest_dopant_A": 2.1}], "effective_polar_frequency_per_cm": 282, "ions'_part_of_the_permittivity_33": {"linear": 19.5, "between fields of ±1 MV/cm": 19.5}, "with_the_ions_clamped": {"e33_C_per_m2": 0.53, "C33_GPa": 423}, "ions'_part_of_e33_C_per_m2": {"linear": -2.49, "between strains of ±0.5%": -2.5}}}, "tetragonal (P4₂/nmc)": {"orientation": "It has its fourfold axis in the film's plane.", "mean_static_permittivity": {"r²SCAN+rVV10": 26.6, "r²SCAN": 26.4, "PBEsol": 27.5, "LDA": 28.4}, "static_permittivity_normal_to_the_film": {"r²SCAN+rVV10": 26.8, "r²SCAN": 27.3, "PBEsol": 28.1, "LDA": 27.1}, "static_permittivity's_principal_values": {"r²SCAN+rVV10": [17.0, 26.5, 36.3], "r²SCAN": [17.1, 27.0, 35.2], "PBEsol": [18.0, 27.8, 36.7], "LDA": [17.7, 26.7, 40.8]}, "mean_optical_permittivity": {"r²SCAN+rVV10": 4.54, "r²SCAN": 4.5, "PBEsol": 4.91, "LDA": 4.96}, "gap_eV": {"r²SCAN+rVV10": 4.87, "r²SCAN": 4.99, "PBEsol": 4.39, "LDA": 4.24, "HSE06": 6.03}, "lattice_constants_A": {"r²SCAN+rVV10": [5.35, 5.135, 5.071], "r²SCAN": [5.366, 5.147, 5.092], "PBEsol": [5.346, 5.134, 5.073], "LDA": [5.298, 5.092, 5.023]}, "share_of_Hf_and_Zr_with_eight_bonds_of_those_that_vacancies_allow": {"r²SCAN+rVV10": 0.11, "r²SCAN": 0.04, "PBEsol": 0.08, "LDA": 0.08}, "what_explains_them_in_r²SCAN+rVV10": {"angles_deg": [91.2, 86.0, 90.0], "volume_per_cation_site_A3": 34.73, "density_g_per_cm3": 9.771, "by_element": {"Y": {"coordination": 7.4, "bond_A": 2.331, "bader_charge_e": 2.27, "mean_born_charge_e": 3.94, "shift_against_O_pm_per_MV_per_cm": 0.91}, "Hf": {"coordination": 6.2, "bond_A": 2.117, "bader_charge_e": 2.73, "mean_born_charge_e": 5.13, "shift_against_O_pm_per_MV_per_cm": 0.95}, "O": {"coordination": 3.2, "bond_A": 2.126, "bader_charge_e": -1.37, "mean_born_charge_e": -2.57}}, "mean_stress_in_the_plane_GPa": 3.6, "anions'_mean_tetragonal_shift_along_a_b_c_A": [0.35, 0.01, 0.01], "vacancies'_and_guest_anions'_sites": [{"what": "anion vacancy", "bonded_sites": ["Hf", "Hf", "Hf", "Hf"], "nearest_dopant_A": 4.2}], "effective_polar_frequency_per_cm": 257, "ions'_part_of_the_permittivity_33": {"linear": 22.2, "between fields of ±1 MV/cm": 22.2}}}, "monoclinic (P2₁/c)": {"orientation": "It has its long axis (when stress-free) in the film's plane and its twofold axis in the film's plane.", "mean_static_permittivity": {"r²SCAN+rVV10": 17.1, "r²SCAN": 17.5, "PBEsol": 18.0, "LDA": 17.2}, "static_permittivity_normal_to_the_film": {"r²SCAN+rVV10": 19.3, "r²SCAN": 19.7, "PBEsol": 20.4, "LDA": 19.5}, "static_permittivity's_principal_values": {"r²SCAN+rVV10": [14.5, 17.4, 19.4], "r²SCAN": [14.9, 17.9, 19.8], "PBEsol": [15.3, 18.3, 20.5], "LDA": [14.5, 17.4, 19.5]}, "mean_optical_permittivity": {"r²SCAN+rVV10": 4.5, "r²SCAN": 4.47, "PBEsol": 4.87, "LDA": 4.89}, "gap_eV": {"r²SCAN+rVV10": 3.95, "r²SCAN": 4.05, "PBEsol": 3.55, "LDA": 3.47, "HSE06": 5.07}, "lattice_constants_A": {"r²SCAN+rVV10": [5.35, 5.135, 5.133], "r²SCAN": [5.366, 5.147, 5.148], "PBEsol": [5.346, 5.134, 5.136], "LDA": [5.298, 5.092, 5.092]}, "what_explains_them_in_r²SCAN+rVV10": {"angles_deg": [90.1, 99.5, 90.0], "volume_per_cation_site_A3": 34.77, "density_g_per_cm3": 9.762, "by_element": {"Y": {"coordination": 6.3, "bond_A": 2.232, "bader_charge_e": 2.23, "mean_born_charge_e": 3.91, "shift_against_O_pm_per_MV_per_cm": 0.55}, "Hf": {"coordination": 6.6, "bond_A": 2.123, "bader_charge_e": 2.72, "mean_born_charge_e": 5.1, "shift_against_O_pm_per_MV_per_cm": 0.57}, "O": {"coordination": 3.4, "bond_A": 2.129, "bader_charge_e": -1.37, "mean_born_charge_e": -2.56}}, "mean_stress_in_the_plane_GPa": -0.2, "vacancies'_and_guest_anions'_sites": [{"what": "anion vacancy", "bonded_sites": ["Hf", "Hf", "Y"], "nearest_dopant_A": 2.1}], "effective_polar_frequency_per_cm": 342, "ions'_part_of_the_permittivity_33": {"linear": 14.7, "between fields of ±1 MV/cm": 14.7}}}}, "changes": {"from": "HfO2 with Y on 6.25% of the cation sites and compensating vacancies on 1.56% of the O sites, as a (001) film at 0% biaxial strain", "the polar phase's static permittivity normal to the film": {"r²SCAN+rVV10": 2.0, "r²SCAN": 2.8, "PBEsol": 2.1, "LDA": 1.4, "methods_agree_on_the_sign": "yes"}, "the polar phase's e33, in C/m²": {"r²SCAN+rVV10": -0.62, "r²SCAN": -0.81, "PBEsol": -0.63, "LDA": -0.52, "methods_agree_on_the_sign": "yes"}, "the polar phase's d33 with its plane clamped, in pm/V": {"r²SCAN+rVV10": -2.12, "r²SCAN": -2.71, "PBEsol": -2.23, "LDA": -1.85, "methods_agree_on_the_sign": "yes"}, "the tetragonal phase's static permittivity normal to the film, with its fourfold axis in the film's plane": {"r²SCAN+rVV10": -21.2, "r²SCAN": -5.8, "PBEsol": -4.0, "LDA": -9.9, "methods_agree_on_the_sign": "yes", "note": "In at least one method the other case's tetragonal cell is far from its pure phase."}}, "r²SCAN+rVV10_structure_of_the_polar_phase": {"cell_A": [[10.699, 0.0, 0.0], [0.0, 10.27, 0.0], [-0.005, 0.048, 10.03]], "fractional_positions": {"Y": "0.9887 0.9957 0.9981; 0.7666 0.4850 0.7437", "Hf": "0.9853 0.9916 0.5010; 0.0181 0.7539 0.7488; 0.0188 0.7563 0.2490; 0.9852 0.4916 0.9995; 0.9837 0.4929 0.4967; 0.0156 0.2575 0.7507; 0.0167 0.2602 0.2503; 0.7679 0.9904 0.7457; 0.7677 0.9968 0.2551; 0.7404 0.7696 0.0206; 0.7355 0.7592 0.4989; 0.7653 0.4926 0.2484; 0.7338 0.2561 0.0004; 0.7335 0.2551 0.4973; 0.4838 0.9921 0.9983; 0.4823 0.9949 0.4972; 0.4984 0.7639 0.7428; 0.5143 0.7573 0.2497; 0.4858 0.4910 0.0038; 0.4870 0.4885 0.5042; 0.5154 0.2543 0.7507; 0.5155 0.2577 0.2495; 0.2602 0.9932 0.7501; 0.2658 0.9927 0.2481; 0.2348 0.7552 0.9990; 0.2330 0.7569 0.4982; 0.2670 0.4884 0.7502; 0.2677 0.4923 0.2524; 0.2330 0.2606 0.0040; 0.2329 0.2565 0.4998", "O": "0.8522 0.8492 0.8736; 0.8886 0.8561 0.6267; 0.8631 0.8606 0.3795; 0.8803 0.8520 0.1342; 0.9334 0.5947 0.8250; 0.8255 0.5967 0.5603; 0.9345 0.5901 0.3151; 0.8132 0.5904 0.0630; 0.8709 0.3450 0.8792; 0.8894 0.3542 0.6213; 0.8602 0.3596 0.3751; 0.8878 0.3633 0.1283; 0.9288 0.0893 0.8040; 0.8135 0.0862 0.5648; 0.9336 0.0939 0.3228; 0.8125 0.0968 0.0808; 0.6090 0.8586 0.8802; 0.6330 0.8881 0.6288; 0.6095 0.8888 0.3785; 0.6356 0.8999 0.1301; 0.5826 0.6450 0.5973; 0.6838 0.6605 0.3220; 0.5739 0.6557 0.0742; 0.6100 0.3871 0.8776; 0.6311 0.3788 0.6202; 0.6127 0.3936 0.3733; 0.6375 0.3898 0.1260; 0.6783 0.1479 0.8274; 0.5669 0.1523 0.5737; 0.6788 0.1580 0.3236; 0.5629 0.1586 0.0720; 0.3589 0.8586 0.8722; 0.3821 0.8599 0.6201; 0.3604 0.8579 0.3721; 0.3910 0.8577 0.1221; 0.4449 0.5936 0.8282; 0.3263 0.5970 0.5786; 0.4349 0.5944 0.3293; 0.3223 0.5932 0.0767; 0.3634 0.3585 0.8769; 0.3872 0.3571 0.6274; 0.3641 0.3592 0.3786; 0.3861 0.3577 0.1282; 0.4322 0.0863 0.8194; 0.3164 0.0928 0.5729; 0.4319 0.0924 0.3218; 0.3182 0.0900 0.0698; 0.1173 0.8821 0.8693; 0.1371 0.8919 0.6218; 0.1114 0.8911 0.3748; 0.1441 0.8847 0.1284; 0.1871 0.6520 0.8227; 0.0721 0.6553 0.5723; 0.1829 0.6556 0.3244; 0.0673 0.6589 0.0707; 0.1154 0.3918 0.8766; 0.1395 0.3915 0.6268; 0.1137 0.3912 0.3764; 0.1393 0.4002 0.1272; 0.1791 0.1547 0.8280; 0.0682 0.1580 0.5712; 0.1842 0.1578 0.3227; 0.0723 0.1717 0.0781"}}, "notes_on_the_results": {"doubts": ["In every method the tetragonal cell has distorted with the cell's own period, and only 4 to 11% of the Hf and Zr that could have eight bonds keep them. That can halve its permittivity."]}, "run_times": ["one phase's search with PET-MAD, and its r²SCAN+rVV10 relaxations in our DFT code, 3 runs (95 atoms): 756 to 1,658 s each on 4 vCPUs (AMD EPYC).", "one phase's search with PET-MAD, and its r²SCAN+rVV10 relaxations in our DFT code, 3 runs (95 atoms): 1,033 to 1,772 s each on 8 vCPUs (AMD EPYC).", "one phase's r²SCAN+rVV10 relaxations in our DFT code as a clamped film, with starts and steps from PET-MAD, 3 runs (95 atoms): 235 to 457 s each on 8 vCPUs (Intel Xeon).", "r²SCAN+rVV10 relaxations and responses to fields and strains, for 3 phases, in our DFT code (95 atoms): 5,425 s on 16 vCPUs (Intel Xeon 6975P-C).", "the phases relaxed again in r²SCAN, in our DFT code, with steps from PET-MAD (95 atoms): 217 s on 8 vCPUs (Intel Xeon).", "r²SCAN relaxations and responses to fields and strains, for 3 phases, in our DFT code (95 atoms): 4,147 s on 16 vCPUs (Intel Xeon).", "the phases relaxed again in PBEsol, in our DFT code, with steps from PET-MAD (95 atoms): 157 s on 8 vCPUs (Intel Xeon).", "PBEsol relaxations and responses to fields and strains, for 3 phases, in our DFT code (95 atoms): 4,271 s on 16 vCPUs (Intel Xeon).", "the phases relaxed again in LDA, in our DFT code, with steps from PET-MAD (95 atoms): 194 s on 8 vCPUs (Intel Xeon).", "LDA relaxations and responses to fields and strains, for 3 phases, in our DFT code (95 atoms): 2,277 s on 16 vCPUs (Intel Xeon).", "HSE06 single points in our DFT code, with a search for lower electronic states (95 atoms): 2,131 s on 16 vCPUs (Intel Xeon Platinum 8488C)."]}